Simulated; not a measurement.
{"material": "amorphous Hf₀.₈Sr₀.₂O₁.₁N₀.₄₇ on GaN", "family": "amorphous insulators on GaN and silicon carbide", "design": {"channel": "GaN", "host": "Hf", "guest": "Sr", "share": 0.2, "nitrogen": 0.3}, "what": "one cell of amorphous Hf₀.₈Sr₀.₂O₁.₁N₀.₄₇", "formula": "Hf32Sr8N18O45", "method": "Quenched from the melt with the learned potential PET-MAD, which also gave the vibrations, and relaxed with its cell in r²SCAN (our DFT code). The gap with vibrations is from one snapshot, so its difference from the gap at rest is noisy. A gap is at Γ. It passes over one filled level for every 20 anions, and up to as many empty ones that are spread over fewer than ten atoms. The optical permittivity is from r²SCAN in VASP.", "check_against_measurements": {"summary": "Barriers for holes were compared with 18 photoemission values from three groups, mostly of simple oxides on GaN. A change of insulator within one group's values was 0.63 eV off, against 1.03 eV for predicting no change, but among the metal oxides alone it was hardly better than predicting no change. Barriers for electrons failed the same check (1.6 eV off, no better than no change), and oxynitrides, the interface's own dipole and the other properties are unchecked.", "properties": {"barrier for holes": {"bar": "missed, with an error in a change of 0.63 eV, where 0.5 was allowed and predicting no change gives 1.03", "least_change_taken_as_resolved": "0.65 eV"}}, "failed": {"barrier for electrons": "an error in a change of 1.63 eV, against a bar of 0.50 and 1.60 for predicting no change"}}, "known_limit": "Against 12 measured cases on GaN and SiC, ten of this method's conduction edges were within about 0.8 eV, as often high as low. MgO's was about 3 eV too low, and that of an oxide of Al and Ti 1.5 eV too high. So a change in the barrier for electrons between insulators was no better than predicting none.", "caveats": ["By our own rule, a cell is partly crystallised if its cations' strongest Bragg peak is over half a perfect crystal's. Glassy ones have 0.15 to 0.4 of it, and some lie between.", "The hybrid's gaps of these glasses can miss those of real films by about 2 eV either way. Silica's is 9.9 eV against a measured 8.9 (Afanas'ev and Stesmans, 2000), and MgO's barriers on GaN are 2.3 eV for holes and 0.1 for electrons, against a measured 1.2 and 2.8 (Supardan and colleagues, 2019)."], "quench_ps": 13.8, "partly_crystallised": false, "density_g_cm3": 8.028, "optical_permittivity_zz": 4.455, "gap_ev": {"r2scan": 3.231, "hse06": 4.064, "dielectric_dependent_pbe0": 4.603, "dielectric_dependent_pbe0_with_vibrations": 4.565}, "cations": {"Hf": {"anions_around": 5.75, "median_bond_angstrom": 2.1}, "Sr": {"anions_around": 5.875, "median_bond_angstrom": 2.542}}, "largest_force_left_ev_angstrom": 0.032, "structure_from_learned_potential": {"lattice_angstrom": [[11.524, 0.0, 0.0], [0.0, 11.524, 0.0], [0.0, 0.0, 11.524]], "sites_fractional": [["Hf", 0.8088, 0.1009, 0.7039], ["O", 0.2864, 0.8217, 0.8575], ["Hf", 0.2013, 0.2393, 0.9892], ["Sr", 0.7878, 0.8704, 0.4914], ["Hf", 0.967, 0.4916, 0.0973], ["Hf", 0.3462, 0.2635, 0.4636], ["O", 0.3211, 0.3396, 0.0572], ["N", 0.551, 0.3175, 0.1877], ["N", 0.547, 0.7104, 0.7838], ["N", 0.4317, 0.1409, 0.3231], ["O", 0.2914, 0.3761, 0.5929], ["N", 0.4482, 0.1167, 0.0291], ["Hf", 0.8815, 0.4501, 0.3472], ["O", 0.4858, 0.8795, 0.5725], ["Hf", 0.5937, 0.2417, 0.3504], ["O", 0.877, 0.8664, 0.2477], ["N", 0.4934, 0.2287, 0.732], ["Hf", 0.6421, 0.626, 0.6581], ["O", 0.7968, 0.7506, 0.9555], ["Hf", 0.4052, 0.8018, 0.7212], ["Hf", 0.0571, 0.04, 0.4473], ["Hf", 0.2772, 0.7735, 0.2375], ["Sr", 0.7253, 0.6803, 0.2106], ["O", 0.0053, 0.8579, 0.4456], ["O", 0.9036, 0.2067, 0.8471], ["O", 0.5456, 0.4644, 0.6944], ["Sr", 0.4126, 0.5133, 0.1245], ["O", 0.8931, 0.9858, 0.8119], ["O", 0.8857, 0.6277, 0.3738], ["Sr", 0.918, 0.6734, 0.7778], ["Sr", 0.0976, 0.9551, 0.7851], ["Hf", 0.4935, 0.7743, 0.4226], ["O", 0.2834, 0.354, 0.3229], ["Sr", 0.074, 0.2916, 0.6267], ["Hf", 0.8401, 0.2012, 0.4367], ["Hf", 0.1174, 0.4548, 0.8617], ["O", 0.7152, 0.0745, 0.3162], ["O", 0.4186, 0.4601, 0.8848], ["O", 0.1748, 0.9738, 0.3101], ["Hf", 0.1496, 0.0012, 0.1336], ["Hf", 0.3982, 0.2246, 0.1651], ["O", 0.1641, 0.706, 0.3677], ["Hf", 0.3199, 0.019, 0.4078], ["O", 0.6903, 0.9946, 0.6359], ["N", 0.6846, 0.0926, 0.8575], ["Hf", 0.1571, 0.7885, 0.5362], ["O", 0.2229, 0.5887, 0.8269], ["O", 0.9301, 0.3443, 0.4803], ["O", 0.3961, 0.1064, 0.5477], ["N", 0.1964, 0.1719, 0.1644], ["Hf", 0.9976, 0.7456, 0.3042], ["Hf", 0.5576, 0.1944, 0.9026], ["O", 0.2948, 0.9036, 0.106], ["N", 0.9332, 0.0972, 0.5675], ["N", 0.7605, 0.3136, 0.3171], ["O", 0.7736, 0.9462, 0.0668], ["O", 0.7961, 0.4911, 0.188], ["Hf", 0.3761, 0.9668, 0.9566], ["O", 0.5155, 0.865, 0.0186], ["O", 0.2067, 0.0544, 0.9559], ["N", 0.0225, 0.4161, 0.2507], ["Hf", 0.7223, 0.3385, 0.1263], ["Hf", 0.8392, 0.3717, 0.828], ["N", 0.9806, 0.4462, 0.7598], ["N", 0.2159, 0.3036, 0.8189], ["O", 0.2007, 0.9536, 0.5453], ["O", 0.853, 0.4072, 0.0009], ["O", 0.0958, 0.8172, 0.1666], ["O", 0.2773, 0.6665, 0.0936], ["Hf", 0.1256, 0.2681, 0.2926], ["N", 0.9668, 0.1284, 0.3176], ["Hf", 0.8293, 0.0775, 0.9505], ["Hf", 0.3653, 0.3618, 0.753], ["O", 0.045, 0.8099, 0.9305], ["Hf", 0.848, 0.0439, 0.2123], ["N", 0.6422, 0.3444, 0.9485], ["Hf", 0.9243, 0.827, 0.0552], ["O", 0.9309, 0.67, 0.145], ["N", 0.3899, 0.8828, 0.3294], ["O", 0.3145, 0.7225, 0.5847], ["Hf", 0.6246, 0.7669, 0.9345], ["O", 0.0719, 0.7735, 0.6751], ["O", 0.7989, 0.1794, 0.1002], ["Hf", 0.1883, 0.704, 0.9495], ["O", 0.7606, 0.2849, 0.6909], ["O", 0.4053, 0.6573, 0.3035], ["O", 0.5932, 0.6159, 0.016], ["N", 0.5083, 0.3453, 0.4669], ["Sr", 0.3627, 0.5357, 0.4716], ["O", 0.9822, 0.008, 0.0715], ["N", 0.4435, 0.9672, 0.7883], ["Hf", 0.6014, 0.3149, 0.6177], ["O", 0.6342, 0.8145, 0.3435], ["O", 0.6753, 0.187, 0.5123], ["Hf", 0.5851, 0.4936, 0.8827], ["O", 0.5496, 0.6322, 0.5134], ["O", 0.0563, 0.5819, 0.975], ["N", 0.1789, 0.1773, 0.4448], ["Sr", 0.555, 0.971, 0.2029], ["O", 0.7765, 0.717, 0.6272], ["O", 0.736, 0.5299, 0.789], ["Hf", 0.5215, 0.0403, 0.654], ["O", 0.0796, 0.3594, 0.011]]}, "structure_after_r2scan": {"lattice_angstrom": [[11.47, 0.217, -0.022], [0.217, 11.542, -0.38], [-0.022, -0.38, 11.554]], "sites_fractional": [["Hf", 0.8106, 0.1081, 0.6931], ["O", 0.2953, 0.8024, 0.8534], ["Hf", 0.2193, 0.2282, 0.9906], ["Sr", 0.7909, 0.854, 0.5013], ["Hf", 0.9756, 0.4833, 0.1041], ["Hf", 0.3456, 0.2636, 0.4754], ["O", 0.3072, 0.3524, 0.0833], ["N", 0.5514, 0.3103, 0.1867], ["N", 0.5622, 0.7282, 0.7857], ["N", 0.4351, 0.1392, 0.3264], ["O", 0.2823, 0.3861, 0.5981], ["N", 0.412, 0.142, 0.0138], ["Hf", 0.8803, 0.4618, 0.3522], ["O", 0.4895, 0.8829, 0.5754], ["Hf", 0.5959, 0.2426, 0.352], ["O", 0.873, 0.8676, 0.2327], ["N", 0.4862, 0.244, 0.7375], ["Hf", 0.6441, 0.622, 0.6615], ["O", 0.8151, 0.7354, 0.9332], ["Hf", 0.4115, 0.8058, 0.7163], ["Hf", 0.0587, 0.0392, 0.4429], ["Hf", 0.2786, 0.7812, 0.2327], ["Sr", 0.7278, 0.6843, 0.2045], ["O", 0.0029, 0.8653, 0.437], ["O", 0.8821, 0.1946, 0.8501], ["O", 0.5316, 0.4763, 0.7049], ["Sr", 0.4222, 0.5138, 0.1291], ["O", 0.8773, 0.9784, 0.7952], ["O", 0.8903, 0.6415, 0.3703], ["Sr", 0.9288, 0.6568, 0.7604], ["Sr", 0.0897, 0.9433, 0.79], ["Hf", 0.4937, 0.7707, 0.4265], ["O", 0.2832, 0.3444, 0.3298], ["Sr", 0.0769, 0.2918, 0.6252], ["Hf", 0.8448, 0.2132, 0.4337], ["Hf", 0.1131, 0.4363, 0.8764], ["O", 0.7136, 0.0817, 0.3077], ["O", 0.4277, 0.4658, 0.9103], ["O", 0.1804, 0.9648, 0.3055], ["Hf", 0.1444, 0.0005, 0.1299], ["Hf", 0.3894, 0.234, 0.1797], ["O", 0.1652, 0.7086, 0.3556], ["Hf", 0.323, 0.021, 0.4098], ["O", 0.6855, 0.0091, 0.6259], ["N", 0.6529, 0.0927, 0.8555], ["Hf", 0.1591, 0.791, 0.525], ["O", 0.2318, 0.5512, 0.8181], ["O", 0.9351, 0.3548, 0.4792], ["O", 0.3977, 0.1096, 0.5533], ["N", 0.1937, 0.1685, 0.1666], ["Hf", 0.9987, 0.7491, 0.2933], ["Hf", 0.5412, 0.2192, 0.9093], ["O", 0.296, 0.9083, 0.1048], ["N", 0.9364, 0.1089, 0.5641], ["N", 0.7613, 0.3203, 0.3176], ["O", 0.7607, 0.9267, 0.0424], ["O", 0.7956, 0.493, 0.1975], ["Hf", 0.3739, 0.9713, 0.9569], ["O", 0.5198, 0.8876, 0.0172], ["O", 0.1952, 0.0455, 0.9566], ["N", 0.0225, 0.4184, 0.2581], ["Hf", 0.7261, 0.3366, 0.133], ["Hf", 0.8322, 0.3663, 0.8406], ["N", 0.976, 0.4326, 0.7744], ["N", 0.2284, 0.2988, 0.8258], ["O", 0.1992, 0.9558, 0.5407], ["O", 0.858, 0.3974, 0.0132], ["O", 0.0966, 0.8133, 0.1577], ["O", 0.2981, 0.6747, 0.0848], ["Hf", 0.1235, 0.2668, 0.2985], ["N", 0.968, 0.1248, 0.3113], ["Hf", 0.8031, 0.0643, 0.9385], ["Hf", 0.353, 0.3949, 0.7637], ["O", 0.0554, 0.7863, 0.9192], ["Hf", 0.8488, 0.0428, 0.2046], ["N", 0.648, 0.3593, 0.9518], ["Hf", 0.9304, 0.8134, 0.0429], ["O", 0.9312, 0.6641, 0.1375], ["N", 0.3968, 0.881, 0.3293], ["O", 0.3173, 0.7276, 0.5757], ["Hf", 0.6427, 0.7881, 0.9371], ["O", 0.0687, 0.7693, 0.6575], ["O", 0.7923, 0.1701, 0.094], ["Hf", 0.2054, 0.6871, 0.9413], ["O", 0.7529, 0.2848, 0.6989], ["O", 0.4053, 0.6558, 0.3058], ["O", 0.6072, 0.642, 0.0176], ["N", 0.5034, 0.3458, 0.4749], ["Sr", 0.3641, 0.5334, 0.4663], ["O", 0.9737, 0.994, 0.0628], ["N", 0.4204, 0.9715, 0.7847], ["Hf", 0.5939, 0.3215, 0.6279], ["O", 0.6371, 0.8084, 0.3533], ["O", 0.6853, 0.2042, 0.5082], ["Hf", 0.5902, 0.5098, 0.891], ["O", 0.5475, 0.6305, 0.5192], ["O", 0.087, 0.5684, 0.9992], ["N", 0.1804, 0.1752, 0.4449], ["Sr", 0.5556, 0.9641, 0.2173], ["O", 0.7821, 0.6961, 0.6203], ["O", 0.7348, 0.5213, 0.7851], ["Hf", 0.516, 0.0485, 0.6701], ["O", 0.0789, 0.3419, 0.0136]]}, "run_times": ["r²SCAN and HSE06 on the channel's crystal in our DFT code (4 atoms): 11 s on 16 vCPUs (Intel Xeon).", "melt, quench and vibrations of the glass with PET-MAD, 6 runs (103 atoms): 1,780 to 2,377 s each on 4 vCPUs (AMD EPYC).", "r²SCAN relaxation of the glass in our DFT code, 6 runs (103 atoms): 278 to 974 s each on 16 vCPUs (AMD EPYC, Intel Xeon).", "levels of the glass in our DFT code, once with HSE06 and twice with dielectric-dependent PBE0, 6 runs (103 atoms): 514 to 1,529 s each on 16 vCPUs (AMD EPYC, Intel Xeon).", "melt and quench of the insulator on the channel with PET-MAD, 10 runs (284 atoms): 1,105 to 1,804 s each on 16 vCPUs (AMD EPYC, Intel Xeon).", "r²SCAN relaxation of the stack in our DFT code, 10 runs (374 atoms): 519 to 930 s each on 16 vCPUs (AMD EPYC, Intel Xeon)."]}